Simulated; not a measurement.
{"formula": "KScO2", "space_group": "R-3m", "property": "surface energy and band edges", "of": {"face": "(1 0 -1 1)", "termination": "half a plane of K, with O at 0.62 Å beneath it as cut"}, "method": {"name": "r²SCAN on a slab, with HSE06 for the band edges that are marked so", "program": "dft", "known_error": "In our tests on ten faces, ionisation energies were on average 0.4 eV off in HSE06 and 0.8 in r²SCAN, and up to 1.1 and 1.7 too low (MgO), and seven faces' affinities 0.3 and 0.4 eV off on average, and up to 0.9 and 1.2; the surface energy is untested."}, "notes": ["The band edges are the crystal's own, and leave out the face's states in the gap.", "The cut leaves half of one plane on each side, and a face that ends in a whole plane can have very different values.", "The cut breaks 15.1 K–O (2.70 Å) and 10.1 Sc–O (2.15 Å) bonds per nm², for the two new faces together.", "The slab is bare and stoichiometric. A learned potential (PET-OMat) chose its cut and starting positions, from which r²SCAN relaxed it, with its middle held. A reconstruction may have been missed.", "The remaining notes are on the crystal's structure and ground state.", "The gap in r²SCAN is typically 20 to 30% too narrow, by our tests."], "caution": "Some of these results are doubtful; see the notes after them.", "structure": {"cell": {"a": 3.213, "c": 18.314}, "sites": [["K", "3a", 0, 0, 0], ["Sc", "3b", 0, 0, 0.5], ["O", "6c", 0, 0, 0.226]], "relaxed_in": "r²SCAN", "starting_structure": "a calculated one from the Materials Project", "slab": {"atoms": 64, "thickness_A": 22.0, "surface_cell": {"a": 6.38, "b": 6.43, "gamma": 75.4}}}, "values": {"surface_energy_J_per_m2": 0.86, "ionisation_energy_eV": 3.2, "electron_affinity_eV": -0.99, "ionisation_energy_hse06_eV": 3.82, "electron_affinity_hse06_eV": -1.54, "filled_surface_states_above_valence_top_eV": 0.16, "tensile_surface_stress_averaged_over_directions_N_per_m": 0.5, "outer_atoms_move_out_from_slab_middle_A": {"K": 0.69}}, "ground_state": {"method": "r²SCAN", "program": "dft", "energy_above_hull_meV_per_atom": 0, "magnetic_order": "none"}, "notes_on_the_results": {"notes": ["Relaxing moves K atoms by up to 1.1 Å, so the values are of a face that has rearranged, and may no longer end as it was cut.", "The slab's lowest empty level lies 1.3 eV below the crystal's conduction band. It isn't counted as a state of the face, since it is bound by under 0.7 eV, if at all, and so probably spreads into the vacuum."]}, "run_times": {"this_property": ["The learned potential PET-OMat, first guess at the structure, which DFT may not use (4 atoms): 9 s on 4 vCPUs (AMD EPYC).", "The learned potential PET-OMat, screening and relaxations of candidate slabs, 3 runs (at most 128 atoms): from 26 s (1 face) to 2.5 min (13 faces) on 16 vCPUs (AMD EPYC), summing to 4.0 min.", "r²SCAN relaxation in a fixed cell, 6 runs (cell with vacuum): from 9 s (24 atoms, 15 k-points, 5 steps) to 27 s (64 atoms, 9 k-points, 4 steps) on 16 vCPUs (AMD EPYC), summing to 1.7 min.", "r²SCAN single point, 7 runs: from 6 s (4 atoms, 231 k-points) to 27 s (48 atoms, 4 k-points, cell with vacuum) on 4 vCPUs (AMD EPYC), summing to 94 s.", "r²SCAN single point, 5 runs (cell with vacuum): from 12 s (40 atoms, 21 k-points) to 41 s (64 atoms, 16 k-points) on 16 vCPUs (AMD EPYC), summing to 1.7 min.", "r²SCAN single point with band energies, 3 runs (cell with vacuum): from 24 s (32 atoms, 54 k-points, bands at 37 k-points) to 72 s (64 atoms, 16 k-points, bands at 20 k-points) on 16 vCPUs (AMD EPYC), summing to 2.1 min.", "r²SCAN single point with band energies, 2 runs (4 atoms, bands at 1 k-point): 4 s (100 k-points) and 5 s (196 k-points) on 4 vCPUs (AMD EPYC).", "HSE06 single point with band energies (4 atoms, 100 k-points, bands at 4 k-points): 6 s on 16 vCPUs (AMD EPYC).", "HSE06 single point, 3 runs (cell with vacuum): from 18 s (24 atoms, 15 k-points) to 47 s (48 atoms, 4 k-points) on 16 vCPUs (AMD EPYC), summing to 84 s.", "Together these used 3.1 vCPU-hours.", "These runs were for 3 cuts of its faces together."]}}